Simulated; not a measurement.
{"formula": "Sc2TiO5", "space_group": "Cmc2_1", "property": "Raman spectrum", "method": {"name": "harmonic modes at Γ, from force constants, Born charges and Raman tensors by perturbation theory in r²SCAN, with Placzek's formula for a powder's areas at 532 nm and 300 K, off resonance", "program": "The DFT code, with our own scripts for the modes, their symmetries and their areas", "known_error": "In our tests on 40 insulators, half of 110 measured Raman lines were met within 1.4%, and nine in ten within 7%; the line of largest area was the one that is measured strongest in 8 of 10 crystals (whose spectra we took from memory), and no efficiency was set against a measured one."}, "notes": ["Strongest means of largest area. Widths aren't calculated, and a narrow line may stand taller.", "Only a few kinds of bond are examined in naming a mode's motion, so it may also stretch others.", "The remaining notes are on the crystal's structure and ground state.", "In a wide-gap oxide of Ti, V, Nb, Ta, Mo or W, the gap in r²SCAN is typically 0 to 15% below the measured edge of absorption, by our tests."], "caution": "Some of these results are doubtful; see the notes after them.", "values": {"lines_allowed_by_symmetry": 45, "strongest_line_cm-1": 225, "strongest_line_percent_of_area": 25, "strongest_line_efficiency_1e-9_per_cm_per_sr": 530, "total_efficiency_1e-9_per_cm_per_sr": 2100, "lines": [{"frequency_cm-1": 113, "symmetry": "A2", "area_percent_of_strongest": 72, "kinetic_energy_and_motion": "Ti 67%, O 27%"}, {"frequency_cm-1": 139, "symmetry": "B1", "area_percent_of_strongest": 10, "kinetic_energy_and_motion": "O 99%"}, {"frequency_cm-1": 139, "symmetry": "A1", "area_percent_of_strongest": 4, "kinetic_energy_and_motion": "O 38%, Ti 35%, Sc 27%"}, {"frequency_cm-1": 155, "symmetry": "A2", "area_percent_of_strongest": 2, "kinetic_energy_and_motion": "Sc 57%, O 41%"}, {"frequency_cm-1": 166, "symmetry": "B1", "area_percent_of_strongest": 8, "kinetic_energy_and_motion": "Ti 68%, Sc 24%"}, {"frequency_cm-1": 168, "symmetry": "A2", "area_percent_of_strongest": 4, "kinetic_energy_and_motion": "O 72%, Sc 27%"}, {"frequency_cm-1": 175, "symmetry": "A1", "area_percent_of_strongest": 6, "kinetic_energy_and_motion": "Sc 72%, O 25%"}, {"frequency_cm-1": 202, "symmetry": "B2", "area_percent_of_strongest": 3, "kinetic_energy_and_motion": "Sc 60%, Ti 32%"}, {"frequency_cm-1": 223, "symmetry": "B2", "area_percent_of_strongest": "<1", "kinetic_energy_and_motion": "O 39%, Sc 33%, Ti 27%"}, {"frequency_cm-1": 225, "symmetry": "A2", "area_percent_of_strongest": 100, "kinetic_energy_and_motion": "Sc 49%, O 26%, Ti 25%"}, {"frequency_cm-1": 244, "symmetry": "B1", "area_percent_of_strongest": "<1", "kinetic_energy_and_motion": "Sc 89%"}, {"frequency_cm-1": 250, "symmetry": "A1", "area_percent_of_strongest": 2, "kinetic_energy_and_motion": "Sc 50%, Ti 40%"}, {"frequency_cm-1": 253, "symmetry": "B2", "area_percent_of_strongest": "<1", "kinetic_energy_and_motion": "Sc 49%, O 42%"}, {"frequency_cm-1": 265, "symmetry": "A2", "area_percent_of_strongest": "<1", "kinetic_energy_and_motion": "O 70%, Sc 25%"}, {"frequency_cm-1": 270, "symmetry": "B1", "area_percent_of_strongest": 1, "kinetic_energy_and_motion": "O 84%"}, {"frequency_cm-1": 283, "symmetry": "A1", "area_percent_of_strongest": 12, "kinetic_energy_and_motion": "O 72%, Sc 24%"}, {"frequency_cm-1": 291, "symmetry": "B2", "area_percent_of_strongest": 4, "kinetic_energy_and_motion": "O 50%, Sc 35%"}, {"frequency_cm-1": 322, "symmetry": "A1", "area_percent_of_strongest": 6, "kinetic_energy_and_motion": "O 64%, Sc 24%; stretches Ti–O"}, {"frequency_cm-1": 324, "symmetry": "B2", "area_percent_of_strongest": 3, "kinetic_energy_and_motion": "O 53%, Sc 43%"}, {"frequency_cm-1": 338, "symmetry": "B2", "area_percent_of_strongest": 3, "kinetic_energy_and_motion": "O 67%, Ti 19%; stretches Ti–O"}, {"frequency_cm-1": 342, "symmetry": "A1", "area_percent_of_strongest": 8, "kinetic_energy_and_motion": "O 59%, Sc 37%"}, {"frequency_cm-1": 351, "symmetry": "A1", "area_percent_of_strongest": 19, "kinetic_energy_and_motion": "O 51%, Sc 38%"}, {"frequency_cm-1": 378, "symmetry": "B2", "area_percent_of_strongest": 2, "kinetic_energy_and_motion": "O 68%, Sc 30%"}, {"frequency_cm-1": 396, "symmetry": "A1", "area_percent_of_strongest": 7, "kinetic_energy_and_motion": "O 84%"}, {"frequency_cm-1": 414, "symmetry": "B1", "area_percent_of_strongest": "<1", "kinetic_energy_and_motion": "O 77%, Sc 23%; stretches Ti–O"}, {"frequency_cm-1": 422, "symmetry": "A2", "area_percent_of_strongest": 10, "kinetic_energy_and_motion": "O 85%; stretches Ti–O"}, {"frequency_cm-1": 434, "symmetry": "B2", "area_percent_of_strongest": 2, "kinetic_energy_and_motion": "O 76%, Sc 22%"}, {"frequency_cm-1": 438, "symmetry": "A1", "area_percent_of_strongest": 4, "kinetic_energy_and_motion": "O 86%"}, {"frequency_cm-1": 441, "symmetry": "B2", "area_percent_of_strongest": 3, "kinetic_energy_and_motion": "O 80%, Sc 18%"}, {"frequency_cm-1": 451, "symmetry": "A1", "area_percent_of_strongest": 2, "kinetic_energy_and_motion": "O 82%"}, {"frequency_cm-1": 459, "symmetry": "B2", "area_percent_of_strongest": 4, "kinetic_energy_and_motion": "O 94%"}, {"frequency_cm-1": 464, "symmetry": "B2", "area_percent_of_strongest": "<1", "kinetic_energy_and_motion": "O 55%, Ti 28%, Sc 17%"}, {"frequency_cm-1": 481, "symmetry": "A1", "area_percent_of_strongest": 3, "kinetic_energy_and_motion": "O 37%, Ti 35%, Sc 28%"}, {"frequency_cm-1": 497, "symmetry": "A1", "area_percent_of_strongest": 1, "kinetic_energy_and_motion": "O 87%"}, {"frequency_cm-1": 527, "symmetry": "B2", "area_percent_of_strongest": 1, "kinetic_energy_and_motion": "O 77%, Sc 18%; stretches Ti–O"}, {"frequency_cm-1": 530, "symmetry": "A2", "area_percent_of_strongest": 3, "kinetic_energy_and_motion": "O 86%"}, {"frequency_cm-1": 534, "symmetry": "A1", "area_percent_of_strongest": "<1", "kinetic_energy_and_motion": "O 79%, Ti 16%; stretches Ti–O"}, {"frequency_cm-1": 556, "symmetry": "B1", "area_percent_of_strongest": 2, "kinetic_energy_and_motion": "O 95%"}, {"frequency_cm-1": 607, "symmetry": "B1", "area_percent_of_strongest": "<1", "kinetic_energy_and_motion": "O 90%"}, {"frequency_cm-1": 621, "symmetry": "A2", "area_percent_of_strongest": 35, "kinetic_energy_and_motion": "O 93%"}, {"frequency_cm-1": 658, "symmetry": "B2", "area_percent_of_strongest": 2, "kinetic_energy_and_motion": "O 86%; stretches Ti–O"}, {"frequency_cm-1": 667, "symmetry": "A1", "area_percent_of_strongest": 10, "kinetic_energy_and_motion": "O 93%"}, {"frequency_cm-1": 725, "symmetry": "B2", "area_percent_of_strongest": "<1", "kinetic_energy_and_motion": "O 81%; stretches Ti–O"}, {"frequency_cm-1": 740, "symmetry": "A1", "area_percent_of_strongest": 34, "kinetic_energy_and_motion": "O 96%; stretches Ti–O"}, {"frequency_cm-1": 745, "symmetry": "B2", "area_percent_of_strongest": 1, "kinetic_energy_and_motion": "O 89%; stretches Ti–O"}], "optical_modes_by_where_symmetry_allows_them": {"Raman": "8A2", "Raman and infrared": "15A1 + 7B1 + 15B2"}, "mean_electronic_permittivity": 4.4}, "structure": {"cell": {"a": 3.844, "b": 10.14, "c": 10.243}, "sites": [["Sc", "4a", 0, 0.1372, 0], ["Sc", "4a", 0, 0.1943, 0.3129], ["Ti", "4a", 0, 0.1331, 0.6226], ["O", "4a", 0, 0.037, 0.1824], ["O", "4a", 0, 0.054, 0.4551], ["O", "4a", 0, 0.2289, 0.805], ["O", "4a", 0, 0.3008, 0.4958], ["O", "4a", 0, 0.3148, 0.1332]], "relaxed_in": "r²SCAN", "starting_structure": "a calculated one from the Materials Project"}, "ground_state": {"method": "r²SCAN", "program": "dft", "energy_above_hull_meV_per_atom": 0, "magnetic_order": "none"}, "notes_on_the_results": {"notes": ["The line at 113 cm⁻¹ is 72% as strong as the strongest, so the calculation's error could make them change places.", "In the vibration at 225 cm⁻¹, with the largest move of an atom taken as 0.1 Å, the first-order changes of length include −0.14 to +0.14 Å for Ti–O (1.83 to 2.14 Å long, and changing most at 2.00) and −0.03 to +0.03 Å for Sc–O (1.99 to 2.26 Å long, and changing most at 2.08).", "For the three strongest lines, the sites with at least 15% of the kinetic energy are: Sc2 (32%), Ti (25%) and Sc1 (17%) in the A2 line at 225 cm⁻¹; Ti (67%) in the A2 line at 113 cm⁻¹; O4 (63%) and O3 (15%) in the A2 line at 621 cm⁻¹. An element's sites are numbered in the structure's order.", "Polar modes are given at their transverse frequencies, with only the Raman area that is scattered within about 15 cm⁻¹ of those. Their longitudinal and oblique waves scatter at other frequencies, up to 856 cm⁻¹, and are left out of the lines, the total and the shares.", "A separate calculation of its harmonic spectrum, by frozen waves, found no imaginary mode at its own wavevectors."]}, "run_times": {"this_property": ["r²SCAN DFPT Γ-point phonons, permittivity and Born charges with their ground state (16 atoms, 48 k-points, further k-points of its own for the field's response): 2.0 min on 4 vCPUs (Intel Xeon 6975P-C).", "r²SCAN DFPT Raman tensors and χ⁽²⁾ with their ground state (16 atoms, 32 k-points, 72-point k-mesh for the density and further k-points of its own for the field's response): 49 s on 16 vCPUs (AMD EPYC).", "Together these used 21 vCPU-minutes."]}}